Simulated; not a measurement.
{"formula": "NiInZrTe3", "space_group": "P2_1/m", "property": "optical response and colour of a metal", "method": {"name": "r²SCAN+rVV10", "program": "dft", "known_error": "In our tests on 21 metals, its reflectance near 633 nm missed the measured one by 4 percentage points in the median, but by 19 to 28 in copper, TiN and AuAl₂, and in an earlier test by 38 in VN."}, "notes": ["The spectrum is that of independent particles, without local fields or spin–orbit coupling. The free electrons' damping isn't calculated, but taken as 0.1 eV. The transitions between bands are smeared by 0.1 eV, and their lifetimes, which would smooth peaks and dips, are left out.", "A reflectance is a flat surface's at normal incidence, and the colour is that of its mirror reflection in daylight. They and ε are means over polarisations. The film is free-standing and has that mean ε, and the sunlight is AM1.5G. The sphere is far smaller than the wavelength, and a value for a range is a mean over photon energy.", "The lowest plasmon is taken as the first energy at which ε₁ rises through zero with an ε₂ under 2, or under 5 if that zero is sharp. The strongest peak of energy loss can lie far higher. Over 8 eV ε₁ often grazes zero, so the plasmon can be many eV wide, and another zero could have counted. Its energy hasn't been tested against measurement."], "values": {"unscreened_plasma_energy_of_free_electrons_eV": 2.02, "least_unscreened_plasma_energy_over_polarisations_eV": 1.3, "polarisation_of_plasmon_and_onset": "in the direction in which the crystal conducts best", "lowest_plasmon_eV": 15.71, "interband_onset_eV": null, "reflectance_percent": {"450 nm": 43, "550 nm": 43, "633 nm": 43, "650 nm": 43}, "permittivity_at_633_nm": {"ε1": 7.1, "ε2": 14}, "interband_ε2": {"0.5 eV": 16, "0.75 eV": 11, "1 eV": 13, "1.25 eV": 15, "1.5 eV": 14, "2 eV": 13, "3 eV": 12, "5 eV": 8.7}, "colour_CIELAB": {"L*": 71, "a*": -1, "b*": -1, "C*": 1}, "sunlight_absorbed_by_an_opaque_piece_percent": 56, "daylight_through_a_10_nm_film_percent": 31, "width_of_hyperbolic_range_eV": 0.0, "absorption_of_a_small_sphere_in_water_um2_per_um3": {"400 to 700 nm": 13, "700 to 1350 nm": 4.8}, "mean_interband_ε2_from_800_to_2500_nm": 14}, "structure": {"cell": {"a": 9.091, "b": 3.933, "c": 9.763, "beta": 111}, "sites": [["Ni", "2e", 0.0897, 0.25, 0.1037], ["In", "2e", 0.2254, 0.25, 0.7442], ["Zr", "2e", 0.7011, 0.25, 0.6753], ["Te", "2e", 0.0877, 0.25, 0.364], ["Te", "2e", 0.5476, 0.25, 0.3468], ["Te", "2e", 0.7908, 0.25, 0.9838]], "relaxed_in": "r²SCAN+rVV10", "starting_structure": "a calculated one from the Alexandria database"}, "ground_state": {"method": "r²SCAN+rVV10", "program": "dft", "energy_above_hull_meV_per_atom": 89, "magnetic_order": "none"}, "notes_on_the_results": {"notes": ["The free electrons' plasma energy is 2.02 eV (2.9 along b, 1.5 at 37° from a and 1.3 at 16° from c). The plasmon is given for light polarised in the direction in which the crystal conducts best. That polarisation's ε₁ first rises through zero at 0.65 eV, but with an ε₂ of 15 that is too damped to count as a plasmon. The lowest zero that is sharp, or has little loss, is the plasmon at 15.71 eV.", "Up to 8 eV, the mean ε₂ of the transitions between bands has a local peak of 16 at 1.7 eV. For light polarised in the direction in which the crystal conducts best, the ε₂ of the transitions between bands is already over 1 at 0.3 eV, the lowest energy that is looked at, so no onset is given. A clear window, in which it stays under 1 just above the plasmon, is looked for only where the plasmon lies under 5 eV.", "At 633 nm, depending on the polarisation, the reflectance runs from 39 to 45%, a contrast of 6 points.", "The absorption of a small sphere of it in water has no strong, clear peak between 0.5 and 5 eV, but rises to 56 μm² per μm³ by 5 eV. The sphere's plasmon needs ε₁ near −3.5 and a small ε₂.", "From 4.04 eV to 4.81 eV, ε₁ is negative for one polarisation and positive for another, and that is the widest of several such stretches. But to count as hyperbolic it has to be larger in size than ε₂ in both, and no such range is 0.05 eV wide. Within that stretch it comes nearest at 4.42 eV, where ε is −0.59 + 9.4i along b and 0.62 + 10i nearly perpendicular to the ab plane."]}, "run_times": {"this_property": ["r²SCAN+rVV10 single point with independent-particle optics (12 atoms, 192 k-points, 96-point k-mesh for the optics, 202 bands, k·p interpolation between the k-points): 50 s on 16 vCPUs (AMD EPYC)."]}}